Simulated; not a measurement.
{"step": "cyclo[C(C(CH2)2)CCHC(CH3)CHCH]* + O* → cyclo[C(C(CH)(CH2))CCHC(CH3)CHCH]* + OH*", "face": "Ru(10-15)", "about": "Part of a network of reactions for the thermal atomic layer deposition of Ru on itself. The slab was cut from the crystal at rev-vdW-DF2's lattice (a = 2.711, c = 4.276 Å), and is 7.2 Å thick, with its lowest 50% of atoms held. It has narrow (0001) terraces, between steps of both close-packed sorts. In rev-vdW-DF2's tests of this slab with Cl, CO and an adatom, a finer k-mesh than the energies' moved an energy of adsorption by up to 0.01 eV (0.6%), a wider cell (where the site was the same) by 0.01 eV (0.6%), and more held layers by 0.13 eV (7.0%), where the percentages are of those energies' mean size.", "method": "Plane-wave PAW DFT in our DFT code. rev-vdW-DF2 made the structures and vibrations, from starts that learned potentials proposed, and r²SCAN+rVV10, optB88-vdW and RPBE are single points on those structures. optB88-vdW is close kin to rev-vdW-DF2, so their agreement shows little, and RPBE has no dispersion, so it binds large fragments too weakly. A star marks what is adsorbed. Each fragment is alone in its cell on a clean face, where a film that grows is crowded and rough. Energies are electronic, with no zero-point energy unless they say so. The slab is Ru100, with its lowest 50 atoms held, in a cell of 1.69 nm² by 25 Å, with a dipole correction. Its k-mesh is 2×2 shifted for structures and 2×2 shifted for energies, which are extrapolated from a Gaussian smearing of 0.2 eV. Each energy had a search for lower electronic states. rev-vdW-DF2's also tested for a magnet, and the other methods have spin only where it found one. Wavenumbers are with the slab held still, so by the reduced mass the stretch of a bond to one of its atoms is too low, by up to about half where that atom is much the lighter. Reactants and products are each at their lowest found, and apart, from runs that aren't among those timed here. Atoms count as bonded within 1.22 times the sum of their covalent radii plus 0.1 Å, and hollows of different stacking aren't told apart.", "search": "The learned potential PET-MAD began 18 scans and 40 guesses with the bonds half made, and refined the lowest, which it also tried at 24 other places. Another learned potential climbed from 32 copies of the lowest tops. DFT tried 3 of the lowest paths, and a lower one may exist. Moves between sites and conformers are taken to be faster than the step. One calculator jumped between all these structures, which is the likely cause of any warning on its trajectory's energy.", "known_errors": ["Against 15 barriers of small molecules on Ru, Rh, Ir and NiAl, derived from measurements (three are those of functionals that match molecular beams, one of them RPBE), the mean absolute error was 0.41 eV (46% of the mean size) in rev-vdW-DF2, 0.50 (55%) in r²SCAN+rVV10, 0.35 (39%) in optB88-vdW and 0.16 (18%) in RPBE. On average rev-vdW-DF2 put the 7 from the gas 0.56 eV (77%) too low, the 5 splittings on the surface 0.29 eV (31%) too low and the 3 recombinations 0.28 eV (22%) too high. In rev-vdW-DF2, 29 differences between them of over 0.2 eV (0.87 on average) were 58% off, and 86% had the right sign. So rev-vdW-DF2 missed our pass mark (0.2 eV and 25%, with differences under 50% off and 85% right in sign). RPBE met it. Trends between faces are barely tested. No measured case had a halogen, a precursor or a large ligand, or was on Mo or a silicide.", "A random 162 steps were searched again on PET-MAD alone, about three times as hard and from another seed. In rev-vdW-DF2 its top was over 0.1 eV lower (about 14% of a typical barrier) in 24, and that much higher in 11. Only 10 of the lower ones were converged saddles that lead to the products, and those were at most 0.5 eV lower.", "As a test of the program alone, VASP made r²SCAN+rVV10 single points on the same structures for 1099 steps of smaller fragments without spin. Its barriers differed from our DFT code's by a mean 0.004 eV (0.6% of their mean size), and by at most 0.03."], "outcome": "The top is a saddle that was converged on DFT's forces, with a negative curvature along its mode. DFT relaxations from its two sides gave the structures before and after it. Those could stop at 0.05 eV/Å, so either may be a shelf and no true minimum.", "top_above_the_reactants_eV": {"rev-vdW-DF2": 1.39, "r²SCAN+rVV10": 1.49, "optB88-vdW": 1.43, "RPBE": 1.39, "range": "0.10 eV, 7% of their mean size (0.10 eV without RPBE)"}, "reaction_energy_eV": {"rev-vdW-DF2": 0.02, "r²SCAN+rVV10": 0.03, "optB88-vdW": 0.02, "RPBE": -0.05, "range": "0.08 eV, of values near zero (0.01 eV without RPBE)", "signs": "too near zero to tell"}, "rates": {"about": "By transition-state theory, at kT/h over the highest in free energy of the top and the two sides, with no tunnelling, diffusion or count of equivalent paths. Where two fragments meet, a constant is per site, and is to be multiplied by both coverages. The adsorbate's atoms vibrate harmonically on a rigid slab, with imaginary modes and those under 50 cm⁻¹ raised to that, which understates the entropy of what is loosely bound.", "°C": [200, 300, 400], "forward": {"rev-vdW-DF2_zero_point_change_to_the_top_eV": -0.16, "rev-vdW-DF2_prefactor_over_the_top_at_300_°C_per_s": "1.1e+13", "log10_rate_constant_per_s": {"rev-vdW-DF2": [-0.1, 2.2, 3.9], "r²SCAN+rVV10": [-1.2, 1.3, 3.1], "optB88-vdW": [-0.6, 1.9, 3.6], "RPBE": [-0.1, 2.3, 3.9], "range": [1.1, 1.0, 0.8], "range_without_RPBE": [1.1, 0.9, 0.8]}}, "backward": {"rev-vdW-DF2_zero_point_change_to_the_top_eV": -0.17, "rev-vdW-DF2_prefactor_over_the_top_at_300_°C_per_s": "3.8e+12", "log10_rate_constant_per_s": {"rev-vdW-DF2": [-0.3, 2.0, 3.6], "r²SCAN+rVV10": [-1.3, 1.1, 2.8], "optB88-vdW": [-0.8, 1.6, 3.2], "RPBE": [-1.0, 1.4, 3.1], "range": [1.0, 0.9, 0.8], "range_without_RPBE": [1.0, 0.9, 0.8]}}}, "in_rev-vdW-DF2": {"apart": {"cyclo[C(C(CH2)2)CCHC(CH3)CHCH]*": "C to 2 Ru (×2); H to 1 Ru; C to 1 Ru (×6); C to 3 Ru", "O*": "O to 2 Ru", "cyclo[C(C(CH)(CH2))CCHC(CH3)CHCH]*": "C to 2 Ru (×2); C to 1 Ru (×6); C to 3 Ru", "OH*": "O to 2 Ru"}, "along_the_path": {"before": {"eV_against_the_top_on_the_structures_mesh": -0.86, "parting_C5–H6_Å": 1.12, "forming_H6–O21_Å": 2.31, "bonded": "C to 1 Ru (×7); C to 3 Ru; C to 2 Ru; O to 2 Ru"}, "top": {"eV_against_the_top_on_the_structures_mesh": 0.0, "parting_C5–H6_Å": 1.39, "forming_H6–O21_Å": 1.25, "bonded": "C to 1 Ru (×7); C to 3 Ru; C to 2 Ru; O to 2 Ru"}, "after": {"eV_against_the_top_on_the_structures_mesh": -0.81, "parting_C5–H6_Å": 2.8, "forming_H6–O21_Å": 0.98, "bonded": "C to 1 Ru (×6); C to 2 Ru (×2); C to 3 Ru; O to 2 Ru"}}, "at_the_top": {"bonds_to_the_slab_Å": {"C1–Ru(s)": [2.23], "C4–Ru(s)": [2.12], "C5–Ru(s)": [2.17, 2.46, 2.5], "C8–Ru(s)": [2.35], "C9–Ru(s)": [2.04, 2.37], "C10–Ru(s)": [2.37], "C12–Ru(s)": [2.13], "C17–Ru(s)": [2.36], "C19–Ru(s)": [2.13], "O21–Ru(s)": [2.01, 2.03]}, "own_bonds_Å": {"C1–C4": 1.45, "C4–C5": 1.47, "C5–H6": 1.39, "C4–C8": 1.5, "C8–C9": 1.46, "C9–C10": 1.46, "C10–C12": 1.46, "C12–C13": 1.51, "C12–C17": 1.45, "C8–C19": 1.47, "C17–C19": 1.45, "H6–O21": 1.25}, "bader_charge_e": -1.78, "bader_charges_e": {"C1": -0.18, "C4": -0.07, "C5": -0.43, "C8": -0.08, "C9": -0.27, "C10": -0.14, "C12": -0.1, "C13": 0.02, "C17": -0.12, "C19": -0.13, "O21": -0.94}, "work_function_eV": {"clean": 4.87, "with_it": 4.37}, "d_band_centre_of_the_bonded_atoms_when_clean_eV": -1.45, "largest_move_of_a_slab_atom_Å": 0.15, "wavenumbers_cm-1": "1543i 95 129 146 160 205 215 241 274 280 286 301 328 352 393 429 462 483 505 533 554 593 606 640 661 713 726 731 785 792 865 880 921 940 961 986 999 1036 1050 1088 1114 1138 1191 1243 1249 1279 1293 1299 1347 1348 1376 1405 1413 1428 2590 2886 2934 2941 2955 3004 3024 3032 3069", "structure_Å": "C1 0.00 0.00 1.53; H2 0.24 -0.97 1.98; H3 -0.82 0.54 2.03; C4 1.10 0.80 1.03; C5 0.78 2.18 0.62; H6 1.47 3.33 0.99; H7 -0.16 2.57 1.12; C8 2.47 0.20 0.91; C9 2.61 -1.20 0.51; C10 3.79 -1.95 0.90; H11 3.65 -3.03 1.08; C12 4.87 -1.35 1.68; C13 5.63 -2.22 2.66; H14 6.59 -1.76 2.94; H15 5.03 -2.36 3.58; H16 5.82 -3.22 2.24; C17 4.79 0.08 1.89; H18 5.51 0.52 2.58; C19 3.59 0.84 1.61; H20 3.38 1.71 2.23; O21 2.12 4.37 1.22; Ru(s) -0.02 0.25 -0.68; Ru(s) 1.33 2.57 -1.44; Ru(s) -1.27 2.67 -0.73; Ru(s) 2.65 0.16 -1.43; Ru(s) 1.29 -2.13 -0.73; Ru(s) 3.94 -2.23 -1.45; Ru(s) 6.01 -1.08 -0.10; Ru(s) 4.74 1.35 -0.10; Ru(s) 2.04 5.94 -0.06; Ru(s) 3.47 3.71 -0.12"}}, "notes": ["Whatever has over nine atoms other than H is in a wider cell than the rest. Each energy is taken against its own cell's clean slab."], "run_times": ["a search for a fragment's poses with the learned potential PET-MAD (120 atoms): 908 s on 16 vCPUs (AMD EPYC).", "a search for a step's saddles with the learned potential PET-MAD (121 atoms): 2,177 s on 16 vCPUs (Intel Xeon).", "rev-vdW-DF2 search for a saddle and its ends in our DFT code, with the learned potential PET-MAD choosing the steps (121 atoms): 5,147 s on 16 vCPUs (Intel Xeon).", "rev-vdW-DF2 relaxation of a slab in our DFT code (100 atoms): 60 s on 16 vCPUs (AMD EPYC).", "rev-vdW-DF2 single point on a slab in our DFT code, with a search for lower electronic states, 3 runs (100 to 121 atoms): 44 to 1,704 s each on 16 vCPUs (AMD EPYC, Intel Xeon).", "r²SCAN+rVV10 single point on a slab in our DFT code, with a search for lower electronic states, 2 runs (100 to 121 atoms): 226 to 492 s each on 16 vCPUs (AMD EPYC, Intel Xeon).", "optB88-vdW single point on a slab in our DFT code, with a search for lower electronic states, 2 runs (100 to 121 atoms): 54 to 294 s each on 16 vCPUs (AMD EPYC, Intel Xeon).", "RPBE single point on a slab in our DFT code, with a search for lower electronic states, 2 runs (100 to 121 atoms): 59 to 226 s each on 16 vCPUs (Intel Xeon).", "searches for saddles and their ends with a learned potential, and not DFT (121 atoms): 29 s on one shared H100.", "rev-vdW-DF2 force constants of an adsorbate by finite differences in our DFT code, 4 runs (121 atoms): 1,152 to 1,475 s each on 16 vCPUs (AMD EPYC)."]}